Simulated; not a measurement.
{"formula": "CaFeZrNbO7", "space_group": "Cc", "property": "relaxed structure and formation energy", "method": {"name": "r²SCAN+U (U = 2.5 eV on Fe)", "program": "dft", "known_error": "On oxides and halides with a U in our tests, it missed measured formation enthalpies by 0.03 eV per atom and volumes by 1% on average. Its competing phases and elements may have used any of our builds. Put on one zero, their energies agreed within 0.13 meV per atom in nine of ten, but about one magnetic run in fifty ended in another state."}, "notes": ["A learned potential took the relaxation's first steps, and DFT finished it. No distortion of lower symmetry was looked for, except any that an order of spins or orbitals brings, so the crystal may be unstable against one.", "The hull is built from a list of measured and predicted phases of these elements, in the same method. Most of those were relaxed by a learned potential and then loosely by DFT, which in a few left the potential's cell as it was.", "The energies of the metals with a U, and of O₂, F₂ and Cl₂, each have a shift that is fitted to measured formation enthalpies.", "A label such as Ca1 counts that element's sites, in the structure's order.", "Its gap is called direct or indirect in the zone of the magnetic cell, which is twice as large as the crystal's primitive cell and folds its bands.", "In our tests on oxides, the gap in r²SCAN with a U missed measured ones by 0.5 eV on average, and was about as often too wide as too narrow.", "r²SCAN+U can choose the wrong magnetic order, or give one to a crystal that really has none."], "structure": {"cell": {"a": 12.781, "b": 7.377, "c": 11.495, "beta": 100.81}, "sites": [["Ca", "4a", 0, 0.1244, 0], ["Ca", "4a", 0.2493, 0.1246, 0.5106], ["Fe", "4a", 0.0837, 0.0824, 0.7556], ["Fe", "4a", 0.3742, 0.3838, 0.7415], ["Zr", "4a", 0.0011, 0.357, 0.5228], ["Zr", "4a", 0.2533, 0.3717, 0.9734], ["Nb", "4a", 0.1254, 0.3737, 0.2481], ["Nb", "4a", 0.3702, 0.1117, 0.2596], ["O", "4a", 0.0171, 0.438, 0.7065], ["O", "4a", 0.0257, 0.1633, 0.2195], ["O", "4a", 0.0951, 0.1376, 0.5995], ["O", "4a", 0.1184, 0.3817, 0.4192], ["O", "4a", 0.1349, 0.373, 0.0844], ["O", "4a", 0.1569, 0.1363, 0.906], ["O", "4a", 0.2346, 0.1757, 0.2905], ["O", "4a", 0.2397, 0.4494, 0.7937], ["O", "4a", 0.3298, 0.4171, 0.567], ["O", "4a", 0.3357, 0.172, 0.0853], ["O", "4a", 0.3364, 0.1273, 0.7185], ["O", "4a", 0.4139, 0.3325, 0.9217], ["O", "4a", 0.4224, 0.0808, 0.4319], ["O", "4a", 0.4396, 0.3665, 0.283]], "relaxed_in": "r²SCAN+U (U = 2.5 eV on Fe)", "before_relaxation": {"source": "a calculated one from the Materials Project", "space_group": "Cc", "cell": {"a": 12.956, "b": 7.459, "c": 11.598, "beta": 100.78}, "sites": [["Ca", "4a", 0, 0.1228, 0], ["Ca", "4a", 0.2503, 0.1229, 0.5144], ["Fe", "4a", 0.0874, 0.0754, 0.7581], ["Fe", "4a", 0.3773, 0.3848, 0.7426], ["Zr", "4a", 0.003, 0.3556, 0.5249], ["Zr", "4a", 0.2554, 0.3709, 0.9747], ["Nb", "4a", 0.1271, 0.3752, 0.2486], ["Nb", "4a", 0.3713, 0.111, 0.2622], ["O", "4a", 0.0174, 0.4412, 0.7072], ["O", "4a", 0.0257, 0.1657, 0.2166], ["O", "4a", 0.0951, 0.1357, 0.6015], ["O", "4a", 0.1187, 0.3767, 0.4202], ["O", "4a", 0.1375, 0.3774, 0.0851], ["O", "4a", 0.1573, 0.1361, 0.9096], ["O", "4a", 0.2335, 0.1686, 0.2903], ["O", "4a", 0.2435, 0.4526, 0.7956], ["O", "4a", 0.3308, 0.4165, 0.5677], ["O", "4a", 0.3368, 0.1729, 0.0863], ["O", "4a", 0.3392, 0.1289, 0.7193], ["O", "4a", 0.4156, 0.3321, 0.922], ["O", "4a", 0.4232, 0.0804, 0.4343], ["O", "4a", 0.4423, 0.3655, 0.2843]]}}, "values": {"formation_energy_eV_per_atom": -3.061, "energy_above_hull_meV_per_atom": 21, "band_gap_eV": 2.69, "gap_is_direct": false, "least_direct_gap_eV": 2.71, "density_g_per_cm3": 4.89, "volume_Å3_per_atom": 12.1, "magnetic_order": "antiferromagnetic", "kind_of_order_is_decided_in_this_method": true, "net_moment_μB_per_formula_unit": 0.0, "dimensions_of_bonding": 3, "is_polar": true, "nearest_neighbours_Å": {"Fe–O": 1.85, "Nb–O": 1.86, "Zr–O": 2.02, "Ca–O": 2.39}, "neighbours": {"Ca1 and Ca2": "8 O at 2.39 to 2.62 Å", "Fe1": "6 O (4 at 1.85 to 1.97 and 2 at 2.69 to 2.78 Å)", "Fe2": "6 O at 1.96 to 2.07 Å [FeO₆ octahedron, angles 79 to 100°]", "Zr1 and Zr2": "7 O at 2.02 to 2.63 Å", "Nb1 and Nb2": "6 O at 1.86 to 2.11 Å [NbO₆ octahedron, uneven bonds, angles 78 to 99°]", "O1": "2 Nb at 1.96 and 2.11 Å, 1 Zr at 2.17 Å and 1 Fe at 2.78 Å", "O2 and O14": "2 Fe at 1.96 to 2.04 Å, 1 Nb at 2.00 to 2.07 Å and 1 Ca at 2.47 to 2.50 Å", "O3, O6 and O9": "1 Fe at 1.85 to 1.99 Å, 1 Zr at 2.04 to 2.19 Å (Fe–O–Zr 115 to 131°) and 2 Ca at 2.39 to 2.46 Å", "O4, O5 and O10": "1 Nb at 1.91 to 2.02 Å, 2 Zr (1 at 2.09 to 2.15 and 1 at 2.37 to 2.63 Å) and 1 Ca at 2.53 to 2.62 Å", "O7": "2 Nb at 1.89 and 2.02 Å (139° apart), 1 Ca at 2.53 Å and 1 Fe at 2.69 Å", "O8": "1 Nb at 1.96 Å, 1 Fe at 1.98 Å and 1 Zr at 2.12 Å", "O11": "1 Nb at 1.86 Å, 1 Fe at 1.96 Å (Nb–O–Fe 148°) and 1 Ca at 2.44 Å", "O12": "2 Zr at 2.02 and 2.26 Å, 1 Fe at 2.07 Å and 1 Ca at 2.51 Å", "O13": "1 Nb at 1.98 Å, 1 Zr at 2.11 Å (Nb–O–Zr 129°) and 2 Ca at 2.46 and 2.56 Å"}, "shortest_distances_of_other_pairs_Å": {"Fe–Fe": 3.03, "Ca–Fe": 3.2, "Fe–Zr": 3.32, "Zr–Nb": 3.36, "Fe–Nb": 3.41, "Ca–Nb": 3.46, "Zr–Zr": 3.54, "Ca–Zr": 3.56, "Nb–Nb": 3.66, "Ca–Ca": 3.66}, "lowest_mixture_of_other_formulas": [{"formula": "Ca2Nb2O7", "space_group": "P2_1", "share_of_atoms": 0.5, "formation_energy_eV_per_atom": -3.294, "structure_is_from": "the Materials Project"}, {"formula": "ZrO2", "space_group": "P2_1/c", "share_of_atoms": 0.273, "formation_energy_eV_per_atom": -3.841, "structure_is_from": "the Materials Project"}, {"formula": "Fe2O3", "space_group": "R-3c", "share_of_atoms": 0.227, "formation_energy_eV_per_atom": -1.703, "structure_is_from": "the Materials Project"}], "energy_above_that_mixture_meV_per_atom": 21}, "notes_on_the_results": {"notes": ["Through its 8 O, Ca1 shares edges with 2 Ca, 4 Fe, 4 Zr and 2 Nb. Through its 8 O, Ca2 shares edges with 2 Ca, 2 Fe, 4 Zr and 3 Nb, and a corner with 1 Fe. Through its 6 O, Fe1 shares edges with 3 Ca, 1 Fe, 1 Zr and 2 Nb, and corners with 1 Ca, 1 Zr and 2 Nb. Through its 6 O, Fe2 shares edges with 3 Ca, 1 Fe and 1 Zr, and corners with 2 Zr and 4 Nb. Through its 7 O, Zr1 shares edges with 4 Ca, 1 Fe, 2 Zr and 2 Nb, and corners with 1 Fe and 2 Nb. Through its 7 O, Zr2 shares edges with 4 Ca, 1 Fe, 2 Zr and 1 Nb, and corners with 2 Fe and 2 Nb. Through its 6 O, Nb1 shares edges with 2 Ca, 1 Fe and 2 Zr, and corners with 3 Fe, 2 Zr and 2 Nb (Nb–O–Nb 133 to 139°). Through its 6 O, Nb2 shares edges with 3 Ca, 1 Fe and 1 Zr, and corners with 3 Fe, 2 Zr and 2 Nb (Nb–O–Nb 133 to 139°).", "The formation energy is relative to fcc Ca, Fe's fitted energy, ω-Zr (not its usual form), bcc Nb and O₂'s fitted energy.", "Another structure of this formula, one from the Materials Project in space group C2/c, lies 9 meV per atom below the crystal. That structure has a formation energy of −3.070 eV per atom and 12.0 Å³ per atom, and is listed with 44 atoms in its primitive cell. On its own mesh of k-points, that structure's gap is 2.5 eV in r²SCAN+U (a full calculation may find another magnetic order, and a gap that differs by about 1 eV).", "Occupations of the d shells' natural orbitals, out of 1 for each spin, with U = 2.5 eV on Fe: Fe1, majority 1.00 × 2, 0.99 × 2, 0.98 and minority 0.24, 0.22, 0.18, 0.13, 0.07; Fe2, majority 1.00 × 3, 0.99 × 2 and minority 0.26, 0.24, 0.09 × 2, 0.08."]}, "run_times": {"relaxation_and_ground_state": ["The learned potential PET-OMat, first guess at the structure, which DFT may not use (44 atoms): 15 s on 4 vCPUs (AMD EPYC).", "r²SCAN+U single point, 17 runs (spin-polarised): from 16 s (44 atoms, 18 k-points, light settings) to 3.3 min (88 atoms, 48 k-points) on 16 vCPUs, summing to 16 min.", "r²SCAN+U single point (44 atoms, 18 k-points, light settings): 61 s on 4 vCPUs (Intel Xeon).", "r²SCAN+U relaxation, 3 runs (spin-polarised): from 64 s (44 atoms, 18 k-points, 5 steps) to 3.5 min (88 atoms, 12 k-points, 5 steps) on 16 vCPUs (Intel Xeon), summing to 6.5 min.", "r²SCAN+U single point with band energies, 2 runs (88 atoms, 48 k-points, spin-polarised): 5.2 min (bands at 58 k-points) and 7.1 min (bands at 37 k-points) on 16 vCPUs.", "Together these used 9.4 vCPU-hours."]}}